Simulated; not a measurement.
{"property": "core-level binding energies and their shifts (XPS)", "surface": "bare diamond(100), with symmetric dimers (2×1)", "species": "BCl3 (boron trichloride), after a reaction on the surface. It is split into BCl2 (bonded to the surface's C) and Cl (bonded to the surface's C). Within the adsorbate 1 B–Cl bond opened.", "structure_from": "r²SCAN+rVV10 in our DFT code relaxed it, after a search with a learned potential. That search was for the whole adsorbate and met this product on the way, so other products may lie lower, and the barrier to it wasn't calculated. In that functional it lies at -2.79 eV from the clean slab and the free adsorbate.", "series": ["Core levels of the products of the adsorption of BCl3 on the bare (100) faces of group IV, changing the crystal"], "slab": "The slab was cut from the bulk crystal, with 8 atomic layers and a back of H-ended dimers. The lowest 3 layers and their H are held. Here its cell has 128 C, 16 H, B and 3 Cl in all, on 1.01 nm², which makes 0.99 of the added species per nm².", "definition": "A binding energy is the energy that takes one electron out of that atom's core shell, with the other electrons relaxed and the nuclei held, as in the main line of an X-ray photoelectron spectrum (XPS). It counts from the clean face's vacuum level, with the substrate's own lines held where they are on the clean face, as spectra are aligned in practice. A measured spectrum counts from the sample's Fermi level, and so lies several eV lower, so it's the distances between the lines here, the substrate's included, that compare with one. A shift is this line less the other, so that a positive one is a higher binding energy. Its initial-state part is the change in the depth of the shell's Kohn–Sham level without a hole, and its final-state part is the rest, which is negative where the hole is better screened. Satellites, multiplets and vibrations are left out.", "method": "Plane-wave PAW DFT in VASP 6.6.1, in r²SCAN, HSE06 and PBEsol, all on that one structure, with a cutoff of 450 eV, real-space projectors, Gaussian smearing of 0.05 eV, a shifted 2×2 mesh, and the Coulomb kernel cut off across the vacuum. The PAW files are C, H, B and Cl_GW. Each energy is the difference of two self-consistent total energies, with and without the hole (ΔSCF). The hole is spherical and has no spin, and the rest of the core is frozen. The runs have no spin. The electron leaves the slab. Our own classical correction turns the thin slab, with a hole in every cell, into a thick solid with one hole. It treats the hole as a charge in a layered dielectric (after Komsa and Pasquarello, Phys. Rev. Lett. 110, 095505, 2013), whose permittivity is the slab's own answer to a field in r²SCAN. With a hole the bands' fillings are held, with few or no empty bands, so VASP's warnings of too few bands and of their order are expected. The energy is minimised until a step gains under 3 meV, or for at most 16 steps (twice, if those still gain over 30), in PBEsol from the ground state's orbitals, and then in each other functional from the last one's. That aims at the state which grows out of the ground state, though where the hole pulls an empty level down, electrons can drift into it. HSE06 took one point of that mesh, plus r²SCAN's change from there to the whole mesh. Charges are Bader's, from critic2, and count the hole's own. They're only a rough guide to a shift, since a hole makes its atom's basin swell, and the border between two atoms of one element moves easily. So a species' gain of Bader electrons overstates what the hole draws from the slab, most of all where its atom is bonded to the surface. A bond here is a distance within about 0.4 Å of the sum of two covalent radii.", "scale": "The calculation gives only differences, so each functional is made to match one measured line of each element, which no shift depends on: B 1s at 199.98 eV in BCl3 gas (as given by Beach, 1985); Cl 2p3/2 at 207.39 eV in HCl gas (as given by Beach, 1985); C 1s at 290.84 eV in CH4 gas (as given by Wang and Chong, 2025).", "known_errors": "Our lab check was on bare and ended faces of Si, Ge, diamond and SiC, small organic molecules on Si and Ge, and bare III–V faces. r²SCAN missed 31 measured shifts between two lines of one element in one sample by 0.12 eV on average, or 25% of their mean size (HSE06 by 0.12 eV and PBEsol by 0.14 eV), and by 0.6 at most, and had the right sign in 24 of the 25 of 0.2 eV or more. It missed 6 distances between lines of unlike elements by 0.17 eV on average, or 0.06% (HSE06 by 0.16 eV and PBEsol by 0.24 eV), and by 0.3 at most. In a change of those from one species or surface to another it missed by 0.23 eV, or 25% of the changes' mean size. That met our own marks. It had no case like this one, with such a species on this sort of substrate, so these values' errors may be larger. On the molecules by which we chose the PAW files, r²SCAN's shifts differed on average from those of all-electron PySCF, whose whole core relaxes, by 0.10 eV for B (3%; 5 molecules; 0.12 eV in the final-state part alone), 0.09 eV for Cl (3%; 7 molecules; 0.03 eV in the final-state part alone) and 0.05 eV for C (1%; 10 molecules; 0.03 eV in the final-state part alone). In tests on a few insulators and semiconductors, a line moved by 0.03 eV on average and 0.16 at most with the holes twice as far apart, at the same coverage (21 holes, in PBEsol); by 0.03 eV on average and 0.10 at most with a thicker slab (9 holes, in PBEsol); by 0.01 eV on average and 0.08 at most with a finer k-mesh (15 holes, in PBEsol); by 0.03 eV on average and 0.13 at most with a cutoff of 600 eV and exact projectors (9 holes, in r²SCAN). No shift of a surface species from a free molecule was checked against measurements, and such a one also has the error of the face's vacuum level. The lines are for this coverage, and include the field of the species in the other cells. In three PBEsol tests outside metals, a quarter of the coverage moved a line by 0.14 to 0.37 eV, or 14 to 27% of the species' change to the vacuum level. A line also depends on its structure: bonds 0.02 Å shorter moved one molecule's Hf 4f by 0.22 eV.", "substrate": {"about": "Its own lines are of a hole on one atom near the clean slab's middle, which is only 3 Å under its outermost atoms, moved by their initial-state shifts to the mean of that element's atoms there.", "binding_energy_eV": {"C 1s": {"r²SCAN": 290.95, "HSE06": 291.0, "PBEsol": 291.06}}, "standard_deviation_of_those_atoms'_levels_in_r²SCAN_eV": {"C": 0.3}, "electronic_permittivity_in_the_slab's_middle_in_r²SCAN": 6.2, "change_of_the_vacuum_level_from_the_clean_face's_in_r²SCAN_eV": -0.11}, "lines": [{"line": "B 1s", "atom": "B1", "which_is": "B in BCl2, bonded to 2 Cl, and to C of the surface", "atoms_like_it_with_itself": 1, "bond_lengths_ang": {"Cl": [1.74, 1.75], "surface C": [1.59]}, "height_over_the_clean_face's_outermost_heavy_atom_ang": 1.6, "doubt": "Its energy was slow to settle, probably as electrons drifted into a level that the hole pulls down. So every functional's value may include some or all of that transfer, and a measured line may be split, or lie higher. ", "binding_energy_eV": {"r²SCAN": 197.36, "HSE06": 197.53, "PBEsol": 197.49}, "shifts": [{"from": "free BCl3's B bonded to 3 Cl", "eV": {"r²SCAN": -2.63, "HSE06": -2.45, "PBEsol": -2.49}, "initial-state_part_in_r²SCAN_eV": -0.57, "final-state_part_in_r²SCAN_eV": -2.06}], "in_r²SCAN": {"bader_charge_without_and_with_the_hole_e": [2.02, 0.43], "species'_gain_of_bader_electrons_with_the_hole": 1.23, "correction_for_the_hole's_images_already_included_eV": 2.68}}, {"line": "Cl 2p3/2", "atom": "Cl2", "which_is": "Cl, bonded to C of the surface", "atoms_like_it_with_itself": 1, "bond_lengths_ang": {"surface C": [1.79]}, "height_over_the_clean_face's_outermost_heavy_atom_ang": 1.8, "binding_energy_eV": {"r²SCAN": 205.14, "HSE06": 205.17, "PBEsol": 205.15}, "shifts": [{"from": "free BCl3's Cl bonded to B", "eV": {"r²SCAN": -1.74, "HSE06": -1.72, "PBEsol": -1.71}, "initial-state_part_in_r²SCAN_eV": 0.19, "final-state_part_in_r²SCAN_eV": -1.93}], "in_r²SCAN": {"bader_charge_without_and_with_the_hole_e": [-0.25, 0.25], "species'_gain_of_bader_electrons_with_the_hole": 0.44, "correction_for_the_hole's_images_already_included_eV": 2.72}}, {"line": "Cl 2p3/2", "atom": "Cl3", "which_is": "Cl in BCl2, bonded to B", "atoms_like_it_with_itself": 2, "bond_lengths_ang": {"B": [1.75]}, "height_over_the_clean_face's_outermost_heavy_atom_ang": 2.4, "binding_energy_eV": {"r²SCAN": 205.54, "HSE06": 205.54, "PBEsol": 205.54}, "shifts": [{"from": "free BCl3's Cl bonded to B", "eV": {"r²SCAN": -1.33, "HSE06": -1.35, "PBEsol": -1.33}, "initial-state_part_in_r²SCAN_eV": 0.32, "final-state_part_in_r²SCAN_eV": -1.65}], "in_r²SCAN": {"bader_charge_without_and_with_the_hole_e": [-0.68, 0.03], "species'_gain_of_bader_electrons_with_the_hole": 0.26, "correction_for_the_hole's_images_already_included_eV": 2.91}}, {"line": "C 1s", "atom": "C4", "which_is": "surface C bonded to 3 C, and to B of the species", "atoms_like_it_with_itself": 1, "bond_lengths_ang": {"C": [1.54, 1.54, 1.65], "species B": [1.59]}, "height_over_the_clean_face's_outermost_heavy_atom_ang": 0.1, "binding_energy_eV": {"r²SCAN": 290.51, "HSE06": 290.63, "PBEsol": 290.63}, "shifts": [{"from": "the substrate's own line", "eV": {"r²SCAN": -0.44, "HSE06": -0.37, "PBEsol": -0.43}, "initial-state_part_in_r²SCAN_eV": -0.38, "final-state_part_in_r²SCAN_eV": -0.06}], "in_r²SCAN": {"bader_charge_without_and_with_the_hole_e": [-0.59, -1.23], "correction_for_the_hole's_images_already_included_eV": 2.58}}, {"line": "C 1s", "atom": "C5", "which_is": "surface C bonded to 3 C, and to Cl of the species", "atoms_like_it_with_itself": 1, "bond_lengths_ang": {"C": [1.53, 1.53, 1.65], "species Cl": [1.79]}, "height_over_the_clean_face's_outermost_heavy_atom_ang": 0.1, "binding_energy_eV": {"r²SCAN": 291.91, "HSE06": 292.05, "PBEsol": 291.97}, "shifts": [{"from": "the substrate's own line", "eV": {"r²SCAN": 0.96, "HSE06": 1.05, "PBEsol": 0.91}, "initial-state_part_in_r²SCAN_eV": 1.13, "final-state_part_in_r²SCAN_eV": -0.17}], "in_r²SCAN": {"bader_charge_without_and_with_the_hole_e": [0.1, -0.72], "correction_for_the_hole's_images_already_included_eV": 2.58}}], "agreement_of_the_functionals": {"shifts_whose_sign_they_agree_on": 5, "shifts_whose_sign_they_disagree_on": 0, "their_mean_span": "0.09 eV, or 6% of the shifts' mean size"}, "clean_face's_top_atoms'_binding_energies_in_r²SCAN_eV": ["C bonded to 3 C, 0.0 Å deep: 289.79", "C bonded to 4 C, 0.7 Å deep: 290.90", "C bonded to 4 C, 1.7 Å deep: 290.50", "C bonded to 4 C, 1.5 Å deep: 291.21"], "structure": {"about": "In Å, with z along the outward normal. The atoms with lines are numbered, and the rest of the species and the slab's nearest atoms follow.", "cell_ang": [[10.062, 0.0, 0.0], [0.0, 10.062, 0.0], [0.0, 0.0, 20.0]], "atoms": ["B1 0.00 0.00 0.00", "Cl2 0.00 3.07 0.16", "Cl3 -1.49 -0.42 0.81", "C4 0.00 0.67 -1.45", "C5 0.00 2.32 -1.47", "Cl 1.49 -0.42 0.81", "C -1.24 2.68 -2.28", "C 1.24 2.68 -2.28", "C -1.24 0.35 -2.30", "C 1.24 0.35 -2.30", "C -1.23 1.54 -3.32", "C 1.23 1.54 -3.32", "C 2.51 2.21 -1.60", "C -2.51 2.21 -1.60", "C 2.51 0.83 -1.64", "C -2.51 0.83 -1.64", "C -1.25 4.02 -3.09", "C 1.25 4.02 -3.09", "C -1.26 -1.01 -3.09", "C 1.26 -1.01 -3.09", "C 0.00 1.54 -4.18", "C 0.00 4.02 -4.03", "C 0.00 -1.01 -4.03", "C 0.00 -2.82 -1.59", "C 0.00 -4.20 -1.62", "C -1.26 -2.35 -2.28", "C 1.26 -2.35 -2.28", "C -1.26 -4.68 -2.30", "C 1.26 -4.68 -2.30", "C 0.00 0.23 -4.94"]}, "run_times": ["the ground state of a slab in VASP, in PBEsol and then r²SCAN, with its answer to a field (148 atoms): 572 s on 16 vCPUs (Intel Xeon).", "the ground state of a slab in VASP, in PBEsol and then r²SCAN and then HSE06 (148 atoms): 579 s on 16 vCPUs (AMD EPYC).", "a core hole of a slab in VASP, in PBEsol and then r²SCAN, 5 runs (148 atoms): 243 to 421 s each on 16 vCPUs (AMD EPYC).", "a core hole of a slab in VASP, in PBEsol and then r²SCAN and then HSE06, 5 runs (148 atoms): 455 to 807 s each on 16 vCPUs (AMD EPYC, Intel Xeon)."]}